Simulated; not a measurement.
{"molecule": "ZrCl2Br", "what": "How bromodichlorozirconium ionises, takes up an electron and breaks into ions, in the gas", "formula": "BrCl2Zr", "about": "Each species is calculated as one molecule in vacuum, in its lowest form found. Molecules are chosen to fill series, and some have never been made.", "series": ["The ions of MCl2Br, in the gas", "The ions of ZrCl2X, in the gas", "The ions of ZrClₙBr, in the gas", "The ions of ZrCl₃₋ₙBrₙ, in the gas", "The ions of ZrCl2Brₙ, in the gas", "Ions by the loss of Cl from MCl2Br, in the gas", "Ions by the loss of Cl from ZrCl2X, in the gas", "Ions by the loss of Cl from ZrClₙBr, in the gas", "Ions by the loss of Cl from ZrCl₃₋ₙBrₙ, in the gas", "Ions by the loss of Cl from ZrCl2Brₙ, in the gas", "Ions by the loss of Br from MCl2Br, in the gas", "Ions by the loss of X from ZrCl2X, in the gas", "Ions by the loss of Br from ZrClₙBr, in the gas", "Ions by the loss of Br from ZrCl₃₋ₙBrₙ, in the gas"], "method": {"program": "PySCF 2.15.1, with density fitting. Our own code converges most of its orbitals, by direct minimisation, moves the atoms, and does some of its sums in a faster order.", "structures": "Relaxed in ωB97X-D3(BJ) and def2-TZVP (def2-SVP on C and H past 12 atoms), with core potentials beyond Kr, and with diffuse s and p functions for an anion. Differences of its forces gave the harmonic vibrations. Hirshfeld's charges and spins rest on spherical, spin-restricted Hartree–Fock atoms in their ground configurations, with fractional fillings.", "search": "A neutral's shapes, conformers and spins were searched with the learned potential OrbMol-v2, and then with DFT. Each ion was relaxed in its likely spins, first in def2-SVP, from the neutral's structure, from forms that the potential proposed and, with up to 8 atoms, from stretched and bent ones. It's the lowest form that any start reached, even if its bonds changed. Other isomers weren't searched for, and may lie lower.", "energies": "Differences of single points on those structures, with all electrons and scalar relativity (X2C), in x2c-TZVPPall with diffuse s, p and d functions (on H, x2c-TZVPall with a diffuse s). Each electronic state is the lowest found in ωB97X-D3(BJ), and the other methods start from it. Open shells are unrestricted, and so is a singlet where that was found to lower it. The main method is ωB97M-V, whose VV10 term is added after convergence, and B2GP-PLYP is a double hybrid. Each species has the spin that is lowest in ωB97M-V, unless all three other functionals put another lower. PBE0, and r²SCAN more so, tend to spread a hole or an extra electron too widely, which makes such ions too stable. An anion counts only if it holds its electron, in ωB97M-V and at its own structure, since the energy of one that doesn't depends on the basis.", "CCSD(T)": "On BHandHLYP's determinant of the same state, in x2c-QZVPPall with diffuse s to f functions (on H, x2c-TZVPPall with diffuse s and p). The empty orbitals are cut to the natural ones with fillings over about 10⁻⁴, and MP2 adds the rest. The valence is correlated, with the outer core of groups 1 to 12 and the filled d shell of groups 13 and 14. It isn't extrapolated to a complete basis.", "shared_terms": "Every method's value includes the same spin–orbit shift, from two-component X2C with Boettger's screening, in a split-valence basis, with 30% exact and 70% non-collinear Slater exchange, whose spin part is scaled where a transition metal's spin would otherwise change. In tests that scaling itself lowered a state by up to 0.14 eV (2% of an ionisation energy), and which states had it isn't recorded. The shift can also miss much of a degenerate level's lowering, which matters most in small radicals of heavy metals. Adiabatic values and thresholds are for 0 K, with the same unscaled zero-point energies. Vertical ones have none. An affinity is positive where the anion lies below the neutral.", "neutrals_whose_search_was_refined_in_PBE0-D3(BJ)_in_dft": ["ZrCl2Br", "ZrCl2"]}, "checks_against_measurements": ["On 24 measured vertical ionisation energies of transition metals' compounds (d⁰ and d¹⁰ halides and oxides, metallocenes and two carbonyls), ωB97M-V is off by a mean of 0.22 eV (2.3%), which passes the limit of 5% that was set beforehand, as do its trends. Its mean signed error is -0.7%, and its largest is 0.64 eV. Its differences between related molecules are 32% off, and 27 of the 30 that are clearly not zero have the right sign. The other methods' mean errors are PBE0-D3(BJ) 3.5% on 24, r²SCAN-D4 4.2% on 24, B2GP-PLYP-D3(BJ) 4.2% on 24, CCSD(T) 1.6% on 16.", "On 23 measured adiabatic ionisation energies of transition metals' compounds (small oxides, carbonyls, Cp compounds and three monofluorides), ωB97M-V is off by a mean of 0.22 eV (2.9%), which passes the limit of 5% that was set beforehand, as do its trends. It had no case like this one, so this counts as unchecked.", "On 36 measured adiabatic electron affinities of transition metals' compounds (mostly oxides and carbonyls, with only two halides), ωB97M-V is off by a mean of 0.20 eV (9.8%), which passes the limit of 12% that was set beforehand, as do its trends. It had no case like this one, so this counts as unchecked.", "On 14 measured vertical detachment energies (two thirds of them of metal halides' closed-shell anions), ωB97M-V is off by a mean of 0.13 eV (2.7%), but that is too few to judge. It gave no value for 1 more. Its mean signed error is -2.0%, and its largest is 0.22 eV. Its differences between related molecules are 17% off, and 5 of the 5 that are clearly not zero have the right sign. The other methods' mean errors are PBE0-D3(BJ) 11.1% on 14, r²SCAN-D4 15.0% on 14, B2GP-PLYP-D3(BJ) 5.4% on 14, CCSD(T) 1.2% on 14.", "On 16 measured thresholds of dissociative ionisation (of halomethanes, three hydrides and three carbonyls), ωB97M-V is off by a mean of 0.25 eV (2.1%), which passes the limit of 3% that was set beforehand, as do its trends. It had no case like this one, so this counts as unchecked.", "Vertical affinities and the other thresholds have no check of their own."], "check_of_the_search": "120 of these molecules, of up to 25 atoms, were drawn at random and calculated again from other starts, with twice the search. Of 63 main-group ones, 59 kept their ionisation energies and adiabatic affinity within 0.05 eV (about 0.5% of an ionisation energy), and in 1 a value changed by over 0.2 eV or only one search found the ion. Of 57 with a transition metal, 54 kept their ionisation energies and adiabatic affinity within 0.05 eV (about 0.5% of an ionisation energy), and in none a value changed by over 0.2 eV or only one search found the ion.", "check_in_a_second_code": "Psi4 1.11 repeated ωB97M-V's single points for 56 small molecules drawn at random, from its own first guess and with no search for the electronic state. Of 99 adiabatic ionisation energies and affinities, 88 agree within 0.02 eV (about 0.2% of an ionisation energy, or 1% of an affinity), and 9 differ by over 0.1 eV. In 8 of those Psi4's total energies are the higher, as they would be if it stopped in a higher state. The median difference is 0.3 meV. ", "doubts": ["Some of these results are doubtful; see the notes after them."], "ionisation": {"vertical_ionisation_energy": {"eV": {"ωB97M-V": 8.03, "PBE0-D3(BJ)": 7.98, "r²SCAN-D4": 7.92, "B2GP-PLYP-D3(BJ)": 7.94, "CCSD(T)": 8.0}, "agreement": "They agree on its sign, and span 0.11 eV (1% of ωB97M-V's).", "of_which_eV": {"spin–orbit": 0.0}}, "adiabatic_ionisation_energy": {"eV": {"ωB97M-V": 7.84, "PBE0-D3(BJ)": 7.75, "r²SCAN-D4": 7.71, "B2GP-PLYP-D3(BJ)": 7.75, "CCSD(T)": 7.82}, "agreement": "They agree on its sign, and span 0.13 eV (2% of ωB97M-V's).", "of_which_eV": {"zero-point": 0.02, "spin–orbit": 0.0}}, "the_ion's_relaxation_from_the_neutral's_structure_in_ωB97M-V_eV": -0.21, "the_orbital_that_is_emptied_in_ωB97M-V": {"percent_on": {"Zr 4d": 72, "Zr 5s": 22, "beyond the free atoms' filled and partly filled shells": 5}, "rms_radius_Å": 1.5, "without_that_electron_it_is_a": "singlet"}}, "attachment": {"vertical_electron_affinity": {"eV": {"ωB97M-V": 1.34, "PBE0-D3(BJ)": 1.21, "r²SCAN-D4": 1.18, "B2GP-PLYP-D3(BJ)": 1.29, "CCSD(T)": 1.4}, "agreement": "They agree on its sign, and span 0.22 eV (16% of ωB97M-V's).", "of_which_eV": {"spin–orbit": 0.0}}, "adiabatic_electron_affinity": {"eV": {"ωB97M-V": 1.46, "PBE0-D3(BJ)": 1.34, "r²SCAN-D4": 1.34, "B2GP-PLYP-D3(BJ)": 1.33, "CCSD(T)": 1.43}, "agreement": "They agree on its sign, and span 0.13 eV (9% of ωB97M-V's).", "of_which_eV": {"zero-point": 0.02, "spin–orbit": 0.0}}, "anion's_vertical_detachment_energy": {"eV": {"ωB97M-V": 1.54, "PBE0-D3(BJ)": 1.45, "r²SCAN-D4": 1.43, "B2GP-PLYP-D3(BJ)": 1.42, "CCSD(T)": 1.53}, "agreement": "They agree on its sign, and span 0.12 eV (8% of ωB97M-V's).", "of_which_eV": {"spin–orbit": 0.0}}, "the_ion's_relaxation_from_the_neutral's_structure_in_ωB97M-V_eV": -0.1, "the_extra_electron's_orbital_in_the_relaxed_anion_in_ωB97M-V": {"percent_on": {"Zr 4d": 67, "Zr 5s": 29}, "rms_radius_Å": 1.8, "note": "One of the two states is a broken-symmetry singlet, which can make this orbital too local.", "without_that_electron_it_is_a": "doublet"}}, "breaking": {"a_threshold_is": "The least energy that an electron has to bring, for two parts at rest in their lowest forms. An ion can appear later than that, since no barrier or rate of breaking is calculated, and attachment happens only at the molecule's resonances, which aren't calculated either. A negative threshold means that the step gives out energy. To break a bond into neutrals or an ion pair, an electron usually has to excite the molecule first, which can take several eV more than the energy given. Only the breaks that are listed were calculated, and another, such as one within a ligand or the loss of H2 or HX, may need less.", "breaks": [{"parts": [{"species": "ZrClBr", "name": "bromochlorozirconium", "spins": {"ZrClBr": "triplet", "ZrClBr⁺": "doublet", "ZrClBr⁻": "doublet"}, "in_ωB97M-V_eV": {"adiabatic ionisation energy": 7.17, "adiabatic electron affinity": 1.6}}, {"species": "Cl", "name": "chlorine atom", "spins": {"Cl": "doublet", "Cl⁺": "triplet", "Cl⁻": "singlet"}, "in_ωB97M-V_eV": {"adiabatic ionisation energy": 12.99, "adiabatic electron affinity": 3.59}}], "thresholds": [{"bond dissociation energy at 0 K": "ZrCl2Br → ZrClBr + Cl", "eV": {"ωB97M-V": 5.26, "PBE0-D3(BJ)": 5.2, "r²SCAN-D4": 5.28, "B2GP-PLYP-D3(BJ)": 5.27, "CCSD(T)": 5.26}, "agreement": "They agree on its sign, and span 0.08 eV (2% of ωB97M-V's).", "of_which_eV": {"zero-point": -0.04, "spin–orbit": -0.05}}, {"dissociative ionisation": "e⁻ + ZrCl2Br → ZrClBr⁺ + Cl + 2 e⁻", "eV": {"ωB97M-V": 12.43, "PBE0-D3(BJ)": 12.37, "r²SCAN-D4": 12.42, "B2GP-PLYP-D3(BJ)": 12.45, "CCSD(T)": 12.48}, "agreement": "They agree on its sign, and span 0.11 eV (1% of ωB97M-V's).", "of_which_eV": {"zero-point": -0.03, "spin–orbit": -0.04}, "dissociation_energy_of_ZrCl2Br⁺_into_these_in_ωB97M-V_eV": 4.59}, {"dissociative ionisation": "e⁻ + ZrCl2Br → ZrClBr + Cl⁺ + 2 e⁻", "eV": {"ωB97M-V": 18.24, "PBE0-D3(BJ)": 18.18, "r²SCAN-D4": 18.31, "B2GP-PLYP-D3(BJ)": 18.16, "CCSD(T)": 18.17}, "agreement": "They agree on its sign, and span 0.15 eV (1% of ωB97M-V's).", "of_which_eV": {"zero-point": -0.04, "spin–orbit": -0.02}, "dissociation_energy_of_ZrCl2Br⁺_into_these_in_ωB97M-V_eV": 10.4}, {"dissociative attachment": "e⁻ + ZrCl2Br → ZrClBr⁻ + Cl", "eV": {"ωB97M-V": 3.66, "PBE0-D3(BJ)": 3.9, "r²SCAN-D4": 3.91, "B2GP-PLYP-D3(BJ)": 3.77, "CCSD(T)": 3.64}, "agreement": "They agree on its sign, and span 0.27 eV (7% of ωB97M-V's).", "of_which_eV": {"zero-point": -0.04, "spin–orbit": -0.07}, "dissociation_energy_of_ZrCl2Br⁻_into_these_in_ωB97M-V_eV": 5.11}, {"dissociative attachment": "e⁻ + ZrCl2Br → ZrClBr + Cl⁻", "eV": {"ωB97M-V": 1.67, "PBE0-D3(BJ)": 1.68, "r²SCAN-D4": 1.71, "B2GP-PLYP-D3(BJ)": 1.77, "CCSD(T)": 1.74}, "agreement": "They agree on its sign, and span 0.10 eV (6% of ωB97M-V's).", "of_which_eV": {"zero-point": -0.04, "spin–orbit": -0.01}, "dissociation_energy_of_ZrCl2Br⁻_into_these_in_ωB97M-V_eV": 3.13}, {"ion pair": "e⁻ + ZrCl2Br → ZrClBr⁺ + Cl⁻ + e⁻", "eV": {"ωB97M-V": 8.84, "PBE0-D3(BJ)": 8.85, "r²SCAN-D4": 8.85, "B2GP-PLYP-D3(BJ)": 8.94, "CCSD(T)": 8.96}, "agreement": "They agree on its sign, and span 0.12 eV (1% of ωB97M-V's).", "of_which_eV": {"zero-point": -0.03, "spin–orbit": 0.0}}]}, {"parts": [{"species": "ZrCl2", "name": "zirconium dichloride", "spins": {"ZrCl2": "triplet", "ZrCl2⁺": "doublet", "ZrCl2⁻": "doublet"}, "in_ωB97M-V_eV": {"adiabatic ionisation energy": 7.2, "adiabatic electron affinity": 1.56}}, {"species": "Br", "name": "bromine atom", "spins": {"Br": "doublet", "Br⁺": "triplet", "Br⁻": "singlet"}, "in_ωB97M-V_eV": {"adiabatic ionisation energy": 11.71, "adiabatic electron affinity": 3.23}}], "thresholds": [{"bond dissociation energy at 0 K": "ZrCl2Br → ZrCl2 + Br", "eV": {"ωB97M-V": 4.52, "PBE0-D3(BJ)": 4.56, "r²SCAN-D4": 4.64, "B2GP-PLYP-D3(BJ)": 4.66, "CCSD(T)": 4.6}, "agreement": "They agree on its sign, and span 0.14 eV (3% of ωB97M-V's).", "of_which_eV": {"zero-point": -0.03, "spin–orbit": -0.16}}, {"dissociative ionisation": "e⁻ + ZrCl2Br → ZrCl2⁺ + Br + 2 e⁻", "eV": {"ωB97M-V": 11.72, "PBE0-D3(BJ)": 11.78, "r²SCAN-D4": 11.85, "B2GP-PLYP-D3(BJ)": 11.89, "CCSD(T)": 11.86}, "agreement": "They agree on its sign, and span 0.17 eV (1% of ωB97M-V's).", "of_which_eV": {"zero-point": -0.02, "spin–orbit": -0.15}, "dissociation_energy_of_ZrCl2Br⁺_into_these_in_ωB97M-V_eV": 3.88}, {"dissociative ionisation": "e⁻ + ZrCl2Br → ZrCl2 + Br⁺ + 2 e⁻", "eV": {"ωB97M-V": 16.23, "PBE0-D3(BJ)": 16.31, "r²SCAN-D4": 16.46, "B2GP-PLYP-D3(BJ)": 16.33, "CCSD(T)": 16.28}, "agreement": "They agree on its sign, and span 0.23 eV (1% of ωB97M-V's).", "of_which_eV": {"zero-point": -0.03, "spin–orbit": -0.21}, "dissociation_energy_of_ZrCl2Br⁺_into_these_in_ωB97M-V_eV": 8.39}, {"dissociative attachment": "e⁻ + ZrCl2Br → ZrCl2⁻ + Br", "eV": {"ωB97M-V": 2.96, "PBE0-D3(BJ)": 3.29, "r²SCAN-D4": 3.32, "B2GP-PLYP-D3(BJ)": 3.19, "CCSD(T)": 3.02}, "agreement": "They agree on its sign, and span 0.36 eV (12% of ωB97M-V's).", "of_which_eV": {"zero-point": -0.04, "spin–orbit": -0.18}, "dissociation_energy_of_ZrCl2Br⁻_into_these_in_ωB97M-V_eV": 4.42}, {"dissociative attachment": "e⁻ + ZrCl2Br → ZrCl2 + Br⁻", "eV": {"ωB97M-V": 1.28, "PBE0-D3(BJ)": 1.3, "r²SCAN-D4": 1.32, "B2GP-PLYP-D3(BJ)": 1.42, "CCSD(T)": 1.34}, "agreement": "They agree on its sign, and span 0.14 eV (11% of ωB97M-V's).", "of_which_eV": {"zero-point": -0.03, "spin–orbit": 0.0}, "dissociation_energy_of_ZrCl2Br⁻_into_these_in_ωB97M-V_eV": 2.74}, {"ion pair": "e⁻ + ZrCl2Br → ZrCl2⁺ + Br⁻ + e⁻", "eV": {"ωB97M-V": 8.49, "PBE0-D3(BJ)": 8.52, "r²SCAN-D4": 8.52, "B2GP-PLYP-D3(BJ)": 8.66, "CCSD(T)": 8.6}, "agreement": "They agree on its sign, and span 0.17 eV (2% of ωB97M-V's).", "of_which_eV": {"zero-point": -0.02, "spin–orbit": 0.0}}]}], "notes": ["In ωB97M-V the lowest dissociative ionisation here is e⁻ + ZrCl2Br → ZrCl2⁺ + Br + 2 e⁻, at 11.72 eV. It's the lowest in the other methods too.", "In ωB97M-V the lowest dissociative attachment here is e⁻ + ZrCl2Br → ZrCl2 + Br⁻, at 1.28 eV. It's the lowest in the other methods too."]}, "structures": [{"species": "ZrCl2Br", "spin": "doublet", "⟨S²⟩_in_ωB97M-V": 0.75, "in_ωB97X-D3(BJ)": {"parts": [{"part": "Zr", "count": 1, "Hirshfeld_charge_e": 0.55, "Hirshfeld_spin": 0.96}, {"part": "Cl", "count": 2, "distances_Å": {"Zr–Cl": 2.328}, "Hirshfeld_charge_e": -0.19, "Hirshfeld_spin": 0.01}, {"part": "Br", "count": 1, "distances_Å": {"Zr–Br": 2.474}, "Hirshfeld_charge_e": -0.17, "Hirshfeld_spin": 0.01}], "angles_degrees": {"Br–Zr–Cl": [120], "Cl–Zr–Cl": [120]}, "zero_point_energy_eV": 0.083, "harmonic_wavenumbers_cm⁻¹": "54 72 85 287 405 433", "atoms_Å": "Zr 0.000 0.000 0.000; Cl 1.101 -1.380 -1.517; Cl 0.055 2.309 -0.288; Br -1.224 -0.985 1.911"}}, {"species": "ZrCl2Br⁺", "spin": "singlet", "spins_relaxed": ["singlet", "triplet"], "starts_relaxed": {"by the learned potential": 24, "by DFT": 9}, "in_ωB97X-D3(BJ)": {"parts": [{"part": "Zr", "count": 1, "Hirshfeld_charge_e": 1.0}, {"part": "Cl", "count": 2, "distances_Å": {"Zr–Cl": 2.25}, "Hirshfeld_charge_e": -0.02}, {"part": "Br", "count": 1, "distances_Å": {"Zr–Br": 2.389}, "Hirshfeld_charge_e": 0.04}], "angles_degrees": {"Br–Zr–Cl": [110], "Cl–Zr–Cl": [110]}, "zero_point_energy_eV": 0.099, "harmonic_wavenumbers_cm⁻¹": "79 94 109 351 473 491", "atoms_Å": "Zr 0.000 0.000 0.000; Cl 1.406 -1.604 -0.716; Cl 0.552 0.655 2.080; Br -2.251 -0.800 -0.041"}}, {"species": "ZrCl2Br⁻", "spin": "singlet", "⟨S²⟩_in_ωB97M-V": 0.33, "spins_relaxed": ["singlet", "triplet"], "electronic_energies_of_other_low_spins_over_this_one_eV": {"triplet": {"ωB97M-V": 0.03, "PBE0-D3(BJ)": -0.07, "r²SCAN-D4": -0.04, "B2GP-PLYP-D3(BJ)": 0.01}}, "starts_relaxed": {"by the learned potential": 40, "by DFT": 16}, "in_ωB97X-D3(BJ)": {"parts": [{"part": "Zr", "count": 1, "Hirshfeld_charge_e": 0.01, "Hirshfeld_spin": 0.0}, {"part": "Cl", "count": 2, "distances_Å": {"Zr–Cl": 2.4}, "Hirshfeld_charge_e": -0.33, "Hirshfeld_spin": 0.0}, {"part": "Br", "count": 1, "distances_Å": {"Zr–Br": 2.56}, "Hirshfeld_charge_e": -0.35, "Hirshfeld_spin": 0.0}], "angles_degrees": {"Br–Zr–Cl": [118, 119], "Cl–Zr–Cl": [123]}, "zero_point_energy_eV": 0.067, "harmonic_wavenumbers_cm⁻¹": "38 67 75 223 335 346", "atoms_Å": "Zr 0.000 0.000 0.000; Cl 0.710 -1.456 -1.771; Cl 0.224 2.385 -0.123; Br -1.042 -1.046 2.091"}}], "notes_on_the_results": {"doubts": ["The methods disagree on the spin of ZrCl2Br⁻: the triplet is lower in PBE0-D3(BJ) and r²SCAN-D4, by up to 0.07 eV. The relaxed ZrCl2Br⁻ is taken as the singlet in every method.", "In ωB97M-V, ZrCl2Br⁻ is a mixture of spins (⟨S²⟩ is 0.33, against 0.00 for a pure singlet), and no energy is corrected for that.", "The methods disagree on the spin of ZrClBr⁻: the quartet is lower in PBE0-D3(BJ), by up to 0.02 eV. The relaxed ZrClBr⁻ is taken as the doublet in every method."]}, "run_times": ["ωB97X-D3(BJ) relaxations of a neutral species, with its vibrations, and its single points in four functionals and with spin–orbit coupling, and its ions at that structure, its Hartree–Fock orbitals and its dipole in small fields, in PySCF, 5 runs (1 to 4 atoms): 18 to 580 s each on 4 vCPUs (AMD EPYC).", "CCSD(T) in a quadruple-zeta basis, in PySCF, 6 runs (4 atoms): 97 to 672 s each on 16 vCPUs (AMD EPYC).", "search over the ions' shapes, conformers and spins, with the learned potential OrbMol-v2, 3 runs (3 to 4 atoms): 17 to 19 s each on 4 vCPUs (AMD EPYC).", "ωB97X-D3(BJ) relaxations of a cation, with its vibrations, and its single points in four functionals and with spin–orbit coupling, in PySCF, 5 runs (1 to 4 atoms): 14 to 525 s each on 4 vCPUs (AMD EPYC, Intel Xeon).", "ωB97X-D3(BJ) relaxations of an anion, with its vibrations, and its single points in four functionals and with spin–orbit coupling, in PySCF, 5 runs (1 to 4 atoms): 13 to 1,436 s each on 4 vCPUs (AMD EPYC, Intel Xeon).", "search over shapes, conformers and spins, with the learned potential OrbMol-v2 (3 atoms): 11 s on 4 vCPUs (AMD EPYC).", "CCSD(T) in a quadruple-zeta basis, in PySCF, 6 runs (3 atoms): 173 to 997 s each on 8 vCPUs (AMD EPYC, Intel Xeon).", "CCSD(T) in a quadruple-zeta basis, in PySCF, 6 runs (1 atoms): 6 to 16 s each on 4 vCPUs (AMD EPYC).", "a repeat of two charges' ωB97M-V single points, for the orbital between them, in PySCF (4 atoms): 119 s on 4 vCPUs (Intel Xeon)."]}